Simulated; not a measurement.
{"formula": "Ho3FeB7", "space_group": "Cmcm", "property": "surface energy and work function", "of": {"face": "(0 1 0)", "terminations": ["2 B, with Ho at 0.25 Å beneath it as cut", "2 B, with 2 Ho at 0.39 Å beneath it as cut"]}, "method": {"name": "r²SCAN on a slab", "program": "our DFT code", "known_error": "In our r²SCAN tests on four faces of Fe and Ni, work functions were 0.25 to 1.0 eV too low, and Fe's mean surface energy matched measurement; other magnets' are untested."}, "notes": ["The slab was started in the crystal's magnetic order, and no other was tried at the face.", "The surface stress is rough: in our test on one face of a metal, it went from 0.8 to 1.9 N/m with the mesh and the thickness.", "The moments are sizes, for each element's outermost atoms, however deep those lie. Each is within a sphere whose radius is about 0.4 of its atom's shortest bond, so a change in that bond at the face changes the value by that alone.", "The cut breaks 31.9 Ho–B (2.61 to 2.70 Å), 19.1 Ho–Ho (3.40 to 3.59 Å), 6.4 B–B (1.88 Å) and 3.2 Ho–Fe (2.95 Å) bonds per nm², besides 3.2 Ho–B (3.37 Å) contacts, for the two new faces together.", "The slab's two sides differ, so its energy and stress are their means, and any pair of numbers is in the order of the terminations.", "The slab is bare and stoichiometric. A learned potential (PET-OMat) chose its cut and starting positions, from which r²SCAN relaxed it, with its middle held. A reconstruction may have been missed, and no other thickness was tried.", "The remaining notes are on the crystal's structure and ground state.", "Ho is calculated as trivalent, with its 4f electrons held in the core, so their moment and levels are left out. Its PAW file is pslibrary's, regenerated with an added f projector that was set by agreement with VASP."], "caution": "The crystal's structure or ground state is in some doubt; see the notes after the results.", "structure": {"cell": {"a": 3.393, "b": 15.6, "c": 9.25}, "sites": [["Ho", "4c", 0, 0.2431, 0.25], ["Ho", "8f", 0, 0.1048, 0.5601], ["Fe", "4c", 0, 0.0541, 0.25], ["B", "4c", 0, 0.4591, 0.25], ["B", "8f", 0, 0.2726, 0.5328], ["B", "8f", 0, 0.3701, 0.6532], ["B", "8f", 0, 0.4784, 0.5991]], "relaxed_in": "r²SCAN", "starting_structure": "a calculated one from the Materials Project", "slab": {"atoms": 44, "thickness_A": 15.6, "surface_cell": {"a": 3.39, "b": 9.25, "gamma": 90.0}}}, "values": {"mean_surface_energy_J_per_m2": 1.97, "work_function_eV": [3.17, 3.62], "mean_tensile_surface_stress_averaged_over_directions_N_per_m": 3.4, "outer_atoms_move_out_from_slab_middle_A": [{"B": -0.19}, {"B": -0.18}], "moment_within_spheres_of_topmost_atoms_μB": [{"Fe": 0.05}, {"Fe": 0.76}], "their_moment_within_spheres_in_the_crystal_μB": [{"Fe": 0.34}, {"Fe": 0.34}]}, "ground_state": {"method": "r²SCAN", "program": "our DFT code", "energy_above_hull_meV_per_atom": 0, "magnetic_order_without_4f_moments": "ferromagnetic", "kind_of_order_is_decided_in_this_method": false}, "notes_on_the_results": {"notes": ["The remaining notes are on the crystal's structure and ground state.", "The magnetic order is undecided, since the lowest states are too close to rank with confidence. DFT often gives a metal weak moments, outside its 4f shells, that the real one lacks, so this one's may not be real. In the real crystal, ordered 4f spins can induce such weak moments, and set their order."]}, "run_times": {"this_property": ["The learned potential PET-OMat, first guess at the structure, which DFT may not use (22 atoms): 8 s on 4 vCPUs (AMD EPYC).", "The learned potential PET-OMat, screening and relaxations of candidate slabs, 5 runs: from 14 s (at most 96 atoms) to 5.0 min (at most 96 atoms, 11 faces) on 16 vCPUs (AMD EPYC), summing to 11 min.", "Our DFT code, r²SCAN relaxation in a fixed cell, 3 runs (spin-polarised, cell with vacuum): from 3.1 min (44 atoms, 44 k-points, 7 steps) to 6.5 min (44 atoms, 55 k-points, 6 steps) on 16 vCPUs (AMD EPYC), summing to 15 min.", "Our DFT code, r²SCAN single point, 6 runs (spin-polarised): from 93 s (22 atoms, 864 k-points) to 14 min (154 atoms, 24 k-points, cell with vacuum) on 16 vCPUs (AMD EPYC), summing to 39 min.", "Together these used 17 vCPU-hours.", "These runs were for 3 cuts of its faces together."]}}